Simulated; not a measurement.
{"formula": "BaAu11Sn", "space_group": "C2/m", "property": "electric field gradients and quadrupole couplings", "method": {"name": "r²SCAN", "program": "dft", "known_error": "These runs use's own PAW data, which differ from the ground state's."}, "notes": ["The gradients are for atoms at rest. Vzz is the tensor's principal value of largest size. A coupling is the size of eQVzz/h, for the isotope's tabulated quadrupole moment Q (Stone, IAEA, INDC(NDS)-0833, 2021). A site's number counts its element's sites in the structure's order.", "Spin–orbit coupling is left out, which can move the gradients at and beside Au and Sn. In our tests it moved some heavy elements' by next to nothing, and Bi's in Bi₂Se₃ by over half."], "caution": "Some of these results are doubtful; see the notes after them.", "values": {"sites": {"Ba": {"Vzz_1e21_V_per_m2": -3.1, "asymmetry": 0.0, "isotope": "137Ba", "quadrupole_coupling_size_MHz": 17.7, "highest_NQR_line_MHz": 8.84}, "Au1": {"Vzz_1e21_V_per_m2": -12.6, "asymmetry": 0.47, "Vzz_axis": "along b", "isotope": "197Au", "quadrupole_coupling_size_MHz": 166, "highest_NQR_line_MHz": 86.2}, "Au2": {"Vzz_1e21_V_per_m2": 25.7, "asymmetry": 0.61, "Vzz_axis": "at 70° to its shortest bond (to Au)", "isotope": "197Au", "quadrupole_coupling_size_MHz": 341, "highest_NQR_line_MHz": 181}, "Au3": {"Vzz_1e21_V_per_m2": -17.8, "asymmetry": 0.16, "Vzz_axis": "at 37° to its shortest bond (to Sn)", "isotope": "197Au", "quadrupole_coupling_size_MHz": 235, "highest_NQR_line_MHz": 118}, "Au4": {"Vzz_1e21_V_per_m2": -12.3, "asymmetry": 0.61, "Vzz_axis": "at 16° to its shortest bond (to Au)", "isotope": "197Au", "quadrupole_coupling_size_MHz": 163, "highest_NQR_line_MHz": 86.3}, "Sn": {"Vzz_1e21_V_per_m2": -14.0, "asymmetry": 0.66}}}, "structure": {"cell": {"a": 5.596, "b": 12.971, "c": 7.564, "beta": 106.28}, "sites": [["Ba", "2a", 0, 0, 0], ["Au", "2c", 0, 0, 0.5], ["Au", "4e", 0.25, 0.25, 0], ["Au", "8j", 0.0783, 0.391, 0.2147], ["Au", "8j", 0.1214, 0.1851, 0.3485], ["Sn", "2d", 0, 0.5, 0.5]], "relaxed_in": "r²SCAN", "starting_structure": "a calculated one from the Alexandria database"}, "ground_state": {"method": "r²SCAN", "program": "dft", "energy_above_hull_meV_per_atom": 33, "magnetic_order": "none"}, "notes_on_the_results": {"notes": ["By Löwdin's projections in the DFT code, Au1's d orbitals hold 9.71 electrons, and dxy + dx²−y² − (dxz + dyz)/2 − dz² is −0.01, with z along the axis of Vzz; Au2's d orbitals hold 9.74 electrons, and dxy + dx²−y² − (dxz + dyz)/2 − dz² is −0.01, with z along the axis of Vzz; Au3's d orbitals hold 9.73 electrons, and dxy + dx²−y² − (dxz + dyz)/2 − dz² is +0.05, with z along the axis of Vzz. These counts move charge from anions to cations, so they compare only between sites with like neighbours, and to about 0.03 electron. A positive imbalance makes Vzz more positive, but uneven p orbitals, which aren't counted, often outweigh it.", "The gradient at Au1, Au2, Au3 and Au4 is less sure than the known error says. Those of linear gold(I) were 11 to 38% too small, and those of square-planar gold(III) up to 1.9 mm/s off, most of all where the measured one is near zero.", "At Ba and Sn, a coarser mesh of k-points may change the gradient by up to a quarter, or by 0.04 × 10²¹ V/m² where it is small."]}, "run_times": {"this_property": ["r²SCAN single point with electric field gradients (13 atoms, 756 k-points): 37 s on 16 vCPUs (Intel Xeon).", "r²SCAN single point with electric field gradients on a coarser k-mesh as a check (13 atoms, 360 k-points): 2.6 min on 4 vCPUs (Intel Xeon).", "r²SCAN single point (13 atoms, 360 k-points): 19 s on 16 vCPUs (AMD EPYC).", "Together these used 25 vCPU-minutes."]}}